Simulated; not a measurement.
{"step": "As–H + H′₂ → As–H′ + HH′", "site": "a dangling bond on As, backed by one As, one Ga and one In", "place": "1.3 Å into the In₀.₅Ga₀.₅As from interface 1, the upper As-terminated (001) face of In₀.₅Ga₀.₅As under Al₂O₃", "stack": "Al₂O₃ on As-terminated In₀.₅Ga₀.₅As(001)", "series": ["a molecule that takes the H off one passivated site (at H105, a dangling bond on As, backed by one As, one Ga and one In) in a stack of Al₂O₃ on As-terminated In₀.₅Ga₀.₅As(001), by the molecule", "the step X–H + H′₂ → X–H′ + HH′ (X is the site's own atom), at the dangling bonds in a stack of Al₂O₃ on As-terminated In₀.₅Ga₀.₅As(001)"], "model": "The clean cell has 247 atoms and is 11.8 × 11.7 Å in the plane. It repeats 20 Å of In₀.₅Ga₀.₅As and 12 Å of amorphous Al₂O₃, with no vacuum. The cell is a periodic stack of 20 Å of In₀.₅Ga₀.₅As(001), at its own r²SCAN lattice in the plane, and 12 Å of amorphous Al₂O₃, of about 3.2 g/cm³. The alloy is ordered, with In and Ga in alternate planes that are normal to the interface. The channel's two faces have 13 As–Al and 4 As–H bonds, and 4 As–As between their own atoms. The film has just enough oxygen to close every shell. The learned potentials NEP89 and PET-MAD melted the film and cooled it over about 110 ps, with restraints that kept the faces' chosen bonds, the layers and a small dipole, and kept it from crystallising. It was chosen from several such quenches for a clean gap and a weak field in the channel, in r²SCAN. r²SCAN made and undid 12 defects in it, to let it settle, and relaxed its atoms and its period. A real interface has many local structures, and this is only one model. Its faces' As was allowed to bond to the film's metal but not to O, which sets a large dipole. Seven As atoms there are threefold. In HSE06 the film's bands, and probably its defects' levels with them, lie 1.7 eV lower against the channel than on a cation-terminated (001) face, and the barrier for electrons is 1.1 eV in place of 2.8. Measured barriers are nearer the latter.", "method": "Plane-wave PAW DFT in our DFT code, with waves that fade out about a cutoff of 510 eV and end at 561, the one k-point (¼, ¼, ¼) and 0.01 eV of Gaussian smearing. A model of springs sketched routes for this step, with its possible partners and the sides from which they meet. A learned potential followed those, and proposed 2 routes. The meta-GGA r²SCAN took a single point at each one's top, and relaxed the ends of each, with all atoms free in a fixed lattice. It ran a climbing-image nudged elastic band of five inner images on 2 of them, and the one with about the lowest top is given, with a preference for the named bonds and for low ends. The screened hybrid HSE06 then relaxed that route's ends and band again. The values in the double range-separated hybrid HISS are single points on HSE06's structures. The values in r²SCAN+rVV10 and the GGA RPBE are single points on r²SCAN's structures. The periodic images of each stage's fitted dipole are removed by this study's own model of layered dielectrics. Every functional's start, top and end were solved with a search for lower electronic states. This is one step at one site of one model, and another mechanism can be lower. The energies have no vibrations, tunnelling or temperature.", "known_errors": "Against 10 measured activation energies of H₂'s reaction with dangling bonds and of the H's loss, with zero-point terms, HSE06 was 0.35 eV off on average (16% of their size). That missed our marks, but beat predicting no change between like cases. The others' mean misses were: HISS 0.36 eV (17%), r²SCAN 0.39 eV (18%). At the Si and Ge of a channel, its barriers counted from H₂ in the gas were on average 0.33 eV too low (21%), and its energies to free an H atom 0.48 eV too high (18%). Some of the measured barriers count from H₂ dissolved in the oxide, which could move that first error by 0.1 eV (6%) either way. Those are all in Si, SiGe, SiC or SiO₂, and no other material's, passivant's or step's energy was checked. In 162 cases drawn at random, a wider search from another seed found a top over 0.1 eV lower in r²SCAN for 11, by up to 1.05 eV (65% of its barrier). In 124 cases, VASP's r²SCAN barrier on the same structures differed by 0.01 eV on average (0.9%).", "conventions": "The reaction energy is the end's less the start's. Each is this route's own local minimum, with the reactants or the products side by side, and their lowest form can lie well under it. Atoms keep their numbers in the clean stack, but for added ones and the site's own H, which follow those, and z runs across the layers. Each near atom is given in one periodic image, so a bond may cross the cell's edge. An IAO charge is an atom's charge in our DFT code's intrinsic atomic orbitals.", "bonds_in_HSE06": {"broken": ["Ga92–As99", "As99–H248", "H249–H250"], "formed": ["As99–H249", "H248–H250"]}, "barrier_eV": {"HSE06": 2.28, "HISS": 2.53, "r²SCAN": 2.14, "r²SCAN+rVV10": 2.14, "RPBE": 2.05}, "reverse_barrier_eV": {"HSE06": 1.75, "HISS": 1.98, "r²SCAN": 1.68, "r²SCAN+rVV10": 1.68, "RPBE": 1.57}, "reaction_energy_eV": {"HSE06": 0.53, "HISS": 0.55, "r²SCAN": 0.46, "r²SCAN+rVV10": 0.46, "RPBE": 0.47}, "eV over the neutral passivated site alone and H₂ in the gas": {"start": {"HSE06": 0.17, "HISS": 0.12, "r²SCAN": 0.11, "r²SCAN+rVV10": 0.01, "RPBE": 0.43}, "top": {"HSE06": 2.45, "HISS": 2.65, "r²SCAN": 2.26, "r²SCAN+rVV10": 2.15, "RPBE": 2.47}, "end": {"HSE06": 0.7, "HISS": 0.68, "r²SCAN": 0.58, "r²SCAN+rVV10": 0.47, "RPBE": 0.9}}, "agreement_of_the_functionals": {"spread_of_the_barrier": "0.48 eV, or 21% of HSE06's barrier", "all_give_the_reaction_energy_one_sign": true}, "paths": {"HSE06": {"distance_along_it_angstrom": [0.0, 1.12, 2.37, 3.36, 4.59, 5.73, 6.0], "uncorrected_energy_eV": [0.0, 0.19, 2.28, 1.57, 0.72, 0.54, 0.53], "lengths_angstrom": {"Ga92–As99": [2.6, 2.65, 2.82, 3.14, 3.51, 3.6, 3.62], "As99–H248": [1.51, 1.52, 1.99, 2.26, 2.36, 2.78, 2.84], "As99–H249": [3.15, 2.76, 2.43, 2.1, 1.59, 1.56, 1.56], "H248–H250": [2.43, 2.01, 0.9, 0.76, 0.75, 0.75, 0.75], "H249–H250": [0.75, 0.75, 1.1, 1.92, 2.74, 3.04, 2.9]}}, "r²SCAN": {"distance_along_it_angstrom": [0.0, 1.0, 2.13, 3.83, 4.95, 6.09, 7.14], "uncorrected_energy_eV": [0.0, 0.02, 0.04, 2.14, 1.36, 0.62, 0.46], "lengths_angstrom": {"Ga92–As99": [2.6, 2.61, 2.61, 2.82, 3.2, 3.49, 3.58], "As99–H248": [1.51, 1.52, 1.52, 2.02, 2.27, 2.44, 2.86], "As99–H249": [3.15, 3.24, 2.95, 2.47, 2.03, 1.61, 1.57], "H248–H250": [2.44, 2.49, 2.33, 0.9, 0.76, 0.75, 0.75], "H249–H250": [0.75, 0.74, 0.75, 1.09, 2.02, 2.67, 2.86]}}}, "hydrogen's_vibrations_in_r²SCAN": {"moving_atoms_with_all_others_held": ["H248", "H249", "H250"], "harmonic_modes_per_cm": {"start": [221, 296, 314, 406, 471, 498, 676, 2151, 4286], "top": ["1000i", 352, 532, 546, 825, 972, 1068, 1089, 2274], "end": [200, 246, 316, 418, 425, 437, 586, 1772, 4272]}, "zero_point_energy_to_add_eV": {"barrier": {"H": -0.103, "D": -0.073}, "reverse_barrier": {"H": -0.063, "D": -0.044}, "reaction_energy": {"H": -0.04, "D": -0.028}}}, "rates": {"about": "Estimates as (kT/h) exp(−barrier/kT), with any zero-point term above, and with no entropy or tunnelling. They are for atoms that already lie as at that end, so the supply of a reactant isn't in them. A barrier under 0.15 eV has none, nor has a path with no top between its ends, or an end that is held or that lies over a dip. The isotope ratio is from the harmonic partition functions of the modes above. An error of 0.1 eV is a factor of 18 at 125 °C, and of 6 at 400 °C.", "forward at 125 °C": {"log10_per_second": {"HSE06": -14.6, "HISS": -17.8, "r²SCAN": -12.9, "r²SCAN+rVV10": -12.9, "RPBE": -11.7}, "spread_in_decades": 6.1, "rate_over_that_with_D_for_every_moving_H": 4.2}, "forward at 400 °C": {"log10_per_second": {"HSE06": -3.2, "HISS": -5.0, "r²SCAN": -2.1, "r²SCAN+rVV10": -2.1, "RPBE": -1.4}, "spread_in_decades": 3.6, "rate_over_that_with_D_for_every_moving_H": 2.7}, "reverse at 125 °C": {"log10_per_second": {"HSE06": -8.4, "HISS": -11.3, "r²SCAN": -7.5, "r²SCAN+rVV10": -7.5, "RPBE": -6.2}, "spread_in_decades": 5.1, "rate_over_that_with_D_for_every_moving_H": 3.2}, "reverse at 400 °C": {"log10_per_second": {"HSE06": 0.5, "HISS": -1.2, "r²SCAN": 1.0, "r²SCAN+rVV10": 1.0, "RPBE": 1.9}, "spread_in_decades": 3.1, "rate_over_that_with_D_for_every_moving_H": 2.4}}, "electrons_in_HSE06": {"gap of In₀.₅Ga₀.₅As, eV": 0.52, "start": {"iao_charges": {"H248": -0.01, "H249": 0.0, "H250": 0.02, "As99": 0.06}}, "top": {"iao_charges": {"H248": -0.04, "H249": -0.06, "H250": 0.03, "As99": 0.08}, "localised orbitals over the valence edge of In₀.₅Ga₀.₅As": [{"eV": 1.02, "spin": "both", "filling": 0.0, "largest_shares": {"As99": 0.31, "As104": 0.11, "H249": 0.07, "H248": 0.06}}]}, "end": {"iao_charges": {"H248": 0.02, "H249": -0.04, "H250": 0.0, "As99": -0.05}}}, "ends_in_HSE06": {"start": [{"atom": "H248", "bonds_angstrom": {"As99": 1.513}}, {"atom": "H249", "bonds_angstrom": {"H250": 0.749}}, {"atom": "H250", "bonds_angstrom": {"H249": 0.749}}, {"atom": "As99", "bonds_angstrom": {"H248": 1.513, "As104": 2.473, "Ga92": 2.603, "In91": 2.642}, "bond_angles_degrees": [96.0, 104.8, 106.4, 110.7, 115.2, 121.3]}], "end": [{"atom": "H248", "bonds_angstrom": {"H250": 0.751}}, {"atom": "H249", "bonds_angstrom": {"As99": 1.559}}, {"atom": "H250", "bonds_angstrom": {"H248": 0.751}}, {"atom": "As99", "bonds_angstrom": {"H249": 1.559, "As104": 2.45, "In91": 2.635}, "bond_angles_degrees": [93.6, 100.6, 102.4]}]}, "near_atoms_in_HSE06_angstrom": {"start": {"H250": [0.95, 0.17, 0.24], "H248": [-1.4, 0.72, 0.52], "H249": [0.93, -0.51, -0.08], "As99": [-1.69, 1.01, -0.94], "Ga92": [0.45, 1.87, -2.15], "Al200": [-0.24, -1.2, 2.64], "O153": [-0.96, -2.38, 1.35], "O170": [0.26, 0.48, 2.99], "O128": [1.46, -1.9, 2.19], "Al135": [0.64, -3.09, 1.04], "In91": [-2.72, -1.21, -1.93], "As100": [2.3, 2.61, -0.57], "O229": [-1.98, -0.65, 3.18], "In95": [3.14, -1.3, -1.86], "As84": [1.61, 0.11, -3.48], "O151": [3.07, 0.48, 2.67], "Al180": [3.1, -1.29, 2.47], "As98": [2.19, -3.5, -0.67], "Al119": [1.77, 1.28, 3.6], "Al185": [-1.29, 0.82, 3.97], "As103": [4.19, 0.96, -0.91], "As104": [-3.63, 2.48, -0.54], "O217": [-2.69, 1.85, 3.43], "As83": [-0.97, 3.25, -3.61], "In89": [-2.48, 4.52, -1.82]}, "top, those over 0.1 Å from the start": {"H250": [0.0, 0.0, 0.0], "H248": [-0.71, 0.22, 0.51], "H249": [0.33, 0.24, -1.02], "As99": [-1.89, 1.21, -0.76], "Ga92": [0.56, 1.66, -2.09], "In91": [-2.71, -1.09, -1.85], "As84": [1.73, 0.08, -3.6], "As104": [-3.8, 2.53, -0.73], "As83": [-0.95, 3.1, -3.51]}, "end, those over 0.1 Å from the start": {"H250": [0.78, -0.55, -0.24], "H248": [0.71, 0.12, 0.09], "H249": [-1.0, 1.47, -1.31], "As99": [-2.0, 0.87, -0.28], "Ga92": [0.72, 1.91, -2.44], "In91": [-2.72, -1.11, -1.86], "As84": [1.69, 0.01, -3.58], "As104": [-3.87, 2.44, -0.51], "In89": [-2.52, 4.4, -1.73]}}, "other_routes_in_r²SCAN": ["Its top lies 0.21 eV under the given one's, and in it As99–H249 doesn't change as named."], "run_times": ["r²SCAN relaxation in our DFT code (247 atoms): 162 s on 16 vCPUs (AMD EPYC).", "r²SCAN single point with a search for lower states in our DFT code (247 atoms): 108 s on 32 vCPUs (AMD EPYC).", "sketches of the reaction's routes from a model of springs: 4 s on 2 vCPUs (Intel Xeon).", "searches for saddles and their ends with a learned potential, and not DFT (249 atoms): 172 s on one shared H100.", "r²SCAN single point in our DFT code, 2 runs (249 atoms): 89 to 348 s each on 16 vCPUs (AMD EPYC, Intel Xeon).", "r²SCAN relaxation of a reaction's end in our DFT code, 4 runs (249 atoms): 312 to 585 s each on 16 vCPUs (AMD EPYC, Intel Xeon).", "r²SCAN elastic band in our DFT code, 2 runs (249 atoms): 1,131 to 1,438 s each on 32 vCPUs (AMD EPYC, Intel Xeon).", "r²SCAN single point with a search for lower states in our DFT code, 3 runs (249 atoms): 16 to 19 s each on one H100.", "HSE06 relaxation in our DFT code (247 atoms): 280 s on 32 vCPUs (AMD EPYC).", "HSE06 single point with a search for lower states in our DFT code (247 atoms): 54 s on one H200.", "HSE06 relaxation of a reaction's end in our DFT code, 2 runs (249 atoms): 20 to 42 s each on one H100.", "HSE06 elastic band in our DFT code (249 atoms): 180 s on one H100.", "HSE06 single point with a search for lower states in our DFT code, 3 runs (249 atoms): 54 to 59 s each on one H100.", "HISS single point with a search for lower states in our DFT code, 3 runs (249 atoms): 67 to 92 s each on one H100.", "HISS single point with a search for lower states in our DFT code (247 atoms): 81 s on one H200.", "RPBE single point with a search for lower states in our DFT code, 3 runs (249 atoms): 14 to 22 s each on one H100.", "RPBE single point with a search for lower states in our DFT code (247 atoms): 78 s on 32 vCPUs (AMD EPYC).", "r²SCAN+rVV10 single point with a search for lower states in our DFT code, 3 runs (249 atoms): 14 to 22 s each on one H100.", "r²SCAN+rVV10 single point with a search for lower states in our DFT code (247 atoms): 88 s on 32 vCPUs (AMD EPYC).", "r²SCAN displacements of hydrogen in our DFT code, 3 runs (249 atoms): 970 to 1,919 s each on 16 vCPUs (AMD EPYC, Intel Xeon)."]}